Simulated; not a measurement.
{"formula": "PrRh3B2", "space_group": "P6/mmm", "property": "orbital make-up of the electronic states", "method": {"name": "r²SCAN, with Löwdin's projections of the states", "program": "our DFT code", "known_error": "In our tests on 61 crystals, our DFT code and VASP agreed within 0.05 eV on a centre and 1 point on a share nine times in ten, but another choice of orbitals often changes a share by 10 to 60% of itself, and typically moves a centre by 0.1 eV, or by 0.3 for an early metal's d and 0.7 for a metal's p."}, "notes": ["Our DFT code projects the states on free atoms' orbitals, made orthogonal by Löwdin's method, and our own script averages over energy, so counts and shares are approximate.", "A shell's centre is the mean energy of the middle 80% of its filled states, over all its element's atoms, and its marks are the means around their 10% and 90% points. Its count includes its share of the bonds, so a formally empty shell has one too.", "Energies are from the Fermi level, and states are counted down to −12 eV, or −17 for Pr 5d and B 2p. A shell may have gaps between its marks, so its centre is a mean and needn't be a level. Weight in a distant band can pull a mark far out, and the centre too.", "Densities of states are of both spins, and are converged to about 5%, except beside narrow peaks and in dips. Those at the Fermi level are averaged over about 0.1 eV, so beside a steep edge they take in its tail.", "The rest of the states lies in shells that aren't named, such as most elements' outer s, or in no orbital, as between the atoms. Most metals' empty p shells aren't projected on, so their neighbours' counts and shares take in part of that weight.", "The d shell of Pr is wide enough to take in part of the neighbours' states, so its weight in the filled states and at the Fermi level can be too high.", "The remaining notes are on the crystal's structure and ground state.", "Pr is calculated as trivalent, with its 4f electrons held in the core, so their moment and levels are left out. Its PAW file is pslibrary's, regenerated with an added f projector that was set by agreement with VASP."], "values": {"filled_shells": {"Pr 5d": {"electrons_per_atom": 2.1, "centre_eV": -3.03, "lower_mark_eV": -6.6, "upper_mark_eV": -0.5}, "Rh 4d": {"electrons_per_atom": 8.2, "centre_eV": -3.23, "lower_mark_eV": -5.9, "upper_mark_eV": -1.3}, "B 2p": {"electrons_per_atom": 2.3, "centre_eV": -4.18, "lower_mark_eV": -6.3, "upper_mark_eV": -1.1}}, "states_at_the_fermi_level_per_eV_per_atom": 0.52, "mean_states_per_eV_per_atom_in_ranges_from_the_fermi_level": {"−1.5 to 0 eV": 0.46, "−0.3 to 0 eV": 0.46, "0 to 0.3 eV": 0.46, "0 to 1.5 eV": 0.41}, "shares_at_the_fermi_level_percent": {"Rh 4d": 46, "Pr 5d": 24, "B 2p": 20, "the rest": 10}, "states_at_the_fermi_level_per_eV_per_atom_of_its_element": {"Pr 5d": 0.75, "Rh 4d": 0.48, "B 2p": 0.31}}, "structure": {"cell": {"a": 5.483, "c": 3.119}, "sites": [["Pr", "1a", 0, 0, 0], ["Rh", "3g", 0.5, 0, 0.5], ["B", "2c", "1/3", "2/3", 0]], "relaxed_in": "r²SCAN", "starting_structure": "a measured one from the Crystallography Open Database"}, "ground_state": {"method": "r²SCAN", "program": "our DFT code", "energy_above_hull_meV_per_atom": 18, "magnetic_order_without_4f_moments": "none"}, "notes_on_the_results": {"notes": ["Within 1.5 eV of the Fermi level the density of states, per eV and atom and averaged over about 0.1 eV, is highest (1.03) at the lower end of that range. Within 1.5 eV of the Fermi level it is lowest (0.32) at −0.65 eV."]}, "run_times": {"this_property": ["Our DFT code, r²SCAN single point with density of states (6 atoms, 704 k-points, 4,116-point k-mesh for the density of states): 24 s on 4 vCPUs (AMD EPYC)."]}}